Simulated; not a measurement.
{"formula": "ScSI", "space_group": "Pmmn", "property": "an insulator's optical gap, which is its quasiparticle gap less the exciton's binding", "method": {"name": "G₀W₀ with the Wannier–Mott model, starting from the crystal as relaxed in r²SCAN+rVV10", "program": "dft", "as_run": ["Optical gap by G₀W₀, with the Wannier–Mott model in place of the Bethe–Salpeter equation, in the DFT code, from r²SCAN's states on its structure from r²SCAN+rVV10. Spin–orbit coupling, phonons and the ions' screening are left out."], "by_quantity": ["optical gap: G₀W₀ and the Wannier–Mott model, for the lowest exciton, which may be dark or indirect; with the binding by the Wannier–Mott model"], "in_general": "The lowest singlet exciton's binding energy is taken off G₀W₀'s gap from r²SCAN, which copper can make 1 eV too low. Spin–orbit coupling, phonons and the ions' screening are left out. The result missed 45 measured optical gaps above 3 eV by 0.4 eV on average, against HSE06's 0.8. It was 0.3 eV too high in d⁰ and f⁰ oxides under 5 eV, probably partly because our basis is incomplete, and averaged 0.3 too low above 5 eV. The DFT code calculates the quasiparticle levels and solves the equation. Our own scripts extrapolate both in k-points and basis, subtract the binding from the gap, and solve the Wannier–Mott model for an exciton that is too wide.", "caveats": ["No parameter was fitted to measurement, but r²SCAN is G₀W₀'s usual start here because it came nearest to measured gaps in tests, which may have included this crystal."]}, "notes": ["Optical gap by G₀W₀, with the Wannier–Mott model in place of the Bethe–Salpeter equation, in the DFT code, from r²SCAN's states on its structure from r²SCAN+rVV10. Spin–orbit coupling, phonons and the ions' screening are left out."], "caution": "Some of these results are doubtful; see the notes after them.", "structure": {"origin_choice": 2, "cell": {"a": 3.901, "b": 5.07, "c": 8.939}, "sites": [["Sc", "2a", 0.25, 0.25, 0.1122], ["S", "2b", 0.25, 0.75, 0.0767], ["I", "2b", 0.25, 0.75, 0.6512]], "relaxed_in": "r²SCAN+rVV10", "starting_structure": "a calculated one, made by putting other elements into a structure from the Materials Project or the Crystallography Open Database and relaxing it with the learned potential PET-OMat"}, "values": {"optical_gap_by_G₀W₀_and_the_Wannier–Mott_model_in_eV": "3.21 (with the binding by the Wannier–Mott model)", "energy_of_the_lowest_direct_exciton_by_G₀W₀_and_the_Wannier–Mott_model_in_eV": 3.31, "excess_of_the_least_direct_gap_over_the_band_gap_by_G₀W₀_before_the_exciton_in_eV": 0.09, "binding_energy_of_the_exciton_that_the_optical_gap_counts_in_eV": "0.16 (by the Wannier–Mott model)", "band_gap_by_G₀W₀_before_the_exciton_in_eV": 3.37, "is_found_to_have_a_dark_or_weak_lowest_exciton_with_no_bright_line_within_0.4_eV_(counted_as_no_if_its_brightness_isn't_calculated)": false}, "notes_on_the_results": {"notes": ["Band gap by G₀W₀: 3.37 eV, indirect, from Γ to a point near k = (0.25, 0.03, 0.49). The least direct gap is 3.47 eV, at Γ. Here k is in the reciprocal axes of the conventional cell.", "The exciton is too wide for the equation's k-meshes, so its binding there isn't settled. The Wannier–Mott model stands in, with r²SCAN's masses and an electronic permittivity of 5.67 by perturbation theory. It gives a binding energy of 0.16 eV. The model is solved variationally, with a hydrogen-like orbit that has its own radius along each axis, since a mean over directions would bind this exciton too weakly. The exciton's brightness isn't calculated.", "Optical gap: 3.21 eV, with a numerical error of about 0.10 eV. The binding energy is taken off the band gap, which lies a little under the least direct one.", "Spin–orbit coupling narrows r²SCAN's gap by 0.15 eV, which isn't included."], "on_the_method": {"caveats": ["The exciton is too wide for the equation's k-meshes, so its binding there isn't settled. The Wannier–Mott model stands in, with r²SCAN's masses and an electronic permittivity of 5.67 by perturbation theory. It gives a binding energy of 0.16 eV."], "uncertainty_of_the_calculation": {"optical gap": "0.1 eV"}}}, "run_times": {"this_calculation": ["G₀W₀@r²SCAN quasiparticle energies with their ground state, 6 runs (6 atoms): from 13 s (4 k-points, 435 bands, 100 eV screening cutoff) to 72 s (48 k-points, 435 bands, 100 eV screening cutoff) on 4 vCPUs (AMD EPYC), summing to 3.9 min.", "r²SCAN+rVV10 single point with band energies (6 atoms, 60 k-points, bands at 18 k-points): 4 s on 4 vCPUs (Intel Xeon 6975P-C).", "r²SCAN single point, 2 runs (6 atoms): 3 s (60 k-points) and 10 s (210 k-points) on 4 vCPUs.", "r²SCAN single point with band energies (6 atoms, 60 k-points, bands at 85 k-points): 4 s on 16 vCPUs (AMD EPYC).", "r²SCAN single point with band energies, 5 runs (6 atoms): from 5 s (60 k-points, bands at 27 k-points) to 7 s (210 k-points, bands at 53 k-points) on 4 vCPUs, summing to 30 s.", "r²SCAN DFPT permittivity and Born charges with their ground state (6 atoms, 126 k-points, 504-point k-mesh for the field's response in a reduced basis, 840-point k-mesh for the sum of the electric susceptibility): 78 s on 16 vCPUs (AMD EPYC).", "BSE@r²SCAN singlet and triplet excitons with their ground state and RPA screening, 4 runs (6 atoms, 5 valence and 7 conduction bands, 142 empty bands in the screening, 50 eV screening cutoff): from 8 s (32 k-points) to 5.0 min (288 k-points) on 16 vCPUs, summing to 8.0 min.", "r²SCAN+SOC single point with band energies (6 atoms, 60 k-points, with a search for the band edges over many further k-points): 8 s on 4 vCPUs (AMD EPYC 9R45).", "Together these used 2.8 vCPU-hours."]}}